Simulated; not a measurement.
{"formula": "CrPdP", "space_group": "P-62m", "property": "optical response and colour of a metal", "method": {"name": "r²SCAN", "program": "dft", "known_error": "In our tests on 21 metals, its reflectance near 633 nm missed the measured one by 4 percentage points in the median, but by 19 to 28 in copper, TiN and AuAl₂, and in an earlier test by 38 in VN."}, "notes": ["The spectrum is that of independent particles, without local fields or spin–orbit coupling. The free electrons' damping isn't calculated, but taken as 0.1 eV. The transitions between bands are smeared by 0.1 eV, and their lifetimes, which would smooth peaks and dips, are left out.", "A reflectance is a flat surface's at normal incidence, and the colour is that of its mirror reflection in daylight. They and ε are means over polarisations. The film is free-standing and has that mean ε, and the sunlight is AM1.5G. The sphere is far smaller than the wavelength, and a value for a range is a mean over photon energy.", "These are the figures of the magnetic order that is given, and can change much with that order. The plasma energy and colour can be far off if the moments are false.", "The lowest plasmon is taken as the first energy at which ε₁ rises through zero with an ε₂ under 2, or under 5 if that zero is sharp. The strongest peak of energy loss can lie far higher. Over 8 eV ε₁ often grazes zero, so the plasmon can be many eV wide, and another zero could have counted. Its energy hasn't been tested against measurement.", "The remaining notes are on the crystal's structure and ground state.", "r²SCAN can give a metal moments that are too large, or that the real one lacks, and can choose the wrong order.", "r²SCAN's large moments on Cr made several metals' volumes over 5% too large in our tests."], "structure": {"cell": {"a": 6.41, "c": 3.589}, "sites": [["Cr", "3f", 0.3949, 0, 0], ["Pd", "3g", 0.7326, 0, 0.5], ["P", "1a", 0, 0, 0], ["P", "2d", "1/3", "2/3", 0.5]], "relaxed_in": "r²SCAN", "starting_structure": "a calculated one from the Materials Project"}, "values": {"unscreened_plasma_energy_of_free_electrons_eV": 2.49, "least_unscreened_plasma_energy_over_polarisations_eV": 2.22, "polarisation_of_plasmon_and_onset": "along c", "lowest_plasmon_eV": 18.69, "interband_onset_eV": null, "reflectance_percent": {"450 nm": 47, "550 nm": 48, "633 nm": 49, "650 nm": 49}, "permittivity_at_633_nm": {"ε1": 6.1, "ε2": 20}, "interband_ε2": {"0.5 eV": 20, "0.75 eV": 19, "1 eV": 20, "1.25 eV": 21, "1.5 eV": 24, "2 eV": 19, "3 eV": 13, "5 eV": 6.9}, "colour_CIELAB": {"L*": 75, "a*": 0, "b*": 1, "C*": 1}, "sunlight_absorbed_by_an_opaque_piece_percent": 50, "daylight_through_a_10_nm_film_percent": 24, "width_of_hyperbolic_range_eV": 0.0, "absorption_of_a_small_sphere_in_water_um2_per_um3": {"400 to 700 nm": 14, "700 to 1350 nm": 4.2}, "mean_interband_ε2_from_800_to_2500_nm": 21}, "ground_state": {"method": "r²SCAN", "program": "dft", "energy_above_hull_meV_per_atom": 0, "magnetic_order": "ferromagnetic"}, "notes_on_the_results": {"notes": ["The free electrons' plasma energy is 2.49 eV (2.2 across c and 3.0 along c). The plasmon is given for light polarised along c, where the crystal conducts best. That polarisation's ε₁ first rises through zero at 0.64 eV, but with an ε₂ of 28 that is too damped to count as a plasmon. The lowest zero that is sharp, or has little loss, is the plasmon at 18.69 eV.", "Up to 8 eV, the mean ε₂ of the transitions between bands has a local peak of 25 at 1.5 eV. For light polarised along c, the ε₂ of the transitions between bands is already over 1 at 0.3 eV, the lowest energy that is looked at, so no onset is given. A clear window, in which it stays under 1 just above the plasmon, is looked for only where the plasmon lies under 5 eV.", "At 633 nm, by axis, ε is 6.1 + 24i across c and 6.1 + 13i along c. Depending on the polarisation, it reflects 53% across c and 41% along c, a contrast of 12 points.", "The absorption of a small sphere of it in water has no strong, clear peak between 0.5 and 5 eV, but rises to 58 μm² per μm³ by 5 eV. The sphere's plasmon needs ε₁ near −3.5 and a small ε₂.", "From 4.62 eV to 5.13 eV, ε₁ is negative for one polarisation and positive for another, and that is the widest of several such stretches. But to count as hyperbolic it has to be larger in size than ε₂ in both, and no such range is 0.05 eV wide. Within that stretch it comes nearest at 4.92 eV, where ε is −0.79 + 7.9i across c and 1.8 + 6.0i along c."]}, "run_times": {"this_property": ["r²SCAN single point with independent-particle optics (9 atoms, 896 k-points, 70 empty bands, spin-polarised): 21 min on 4 vCPUs (AMD EPYC)."]}}